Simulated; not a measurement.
{"formula": "LaMn4O(BO3)3", "space_group": "Cm", "property": "surface energy and band edges", "of": {"face": "(0 1 0)", "termination": "O, with B at 1.21 Å beneath it as cut"}, "method": {"name": "r²SCAN+U (U = 1.7 eV on Mn) on a slab, with HSE06 for the band edges that are marked so", "program": "dft", "known_error": "Magnets with a gap are untested, and on ten faces of other crystals ionisation energies were on average 0.8 eV too low in r²SCAN and 0.4 eV off in HSE06, and up to 1.7 and 1.1 too low. No slab in those tests had a U."}, "notes": ["The slab was started in the crystal's magnetic order, and no other was tried at the face.", "The band edges are the crystal's own, and leave out the face's states in the gap.", "The moments are sizes, for each element's outermost atoms, however deep those lie. Each is within a sphere whose radius is about 0.4 of its atom's shortest bond, so a change in that bond at the face changes the value by that alone.", "The cut isn't flat, but goes round some atoms.", "The cut breaks 30.2 Mn–O (2.16 to 2.56 Å) bonds per nm², for the two new faces together.", "With a U, the d or f electrons at a face may have several states, and no other was sought.", "The slab is bare and stoichiometric. A learned potential (PET-OMat) chose its cut and starting positions, from which r²SCAN+U relaxed it, with its middle held. A reconstruction may have been missed.", "The remaining notes are on the crystal's structure and ground state.", "In our tests on oxides of divalent Mn or Ni, the gap in r²SCAN with a U was mostly too narrow, by up to 1.8 eV.", "r²SCAN+U can choose the wrong magnetic order, or give one to a crystal that really has none."], "caution": "Some of these results are doubtful; see the notes after them.", "values": {"surface_energy_J_per_m2": 1.34, "ionisation_energy_eV": 6.71, "electron_affinity_eV": 3.8, "ionisation_energy_hse06_eV": 7.36, "electron_affinity_hse06_eV": 3.51, "gap_at_face_eV": 1.99, "filled_surface_states_above_valence_top_eV": 0.46, "empty_surface_states_below_conduction_bottom_eV": 0.46, "tensile_surface_stress_averaged_over_directions_N_per_m": -1.5, "outer_atoms_move_out_from_slab_middle_A": {"O": -0.42}, "moment_within_spheres_of_topmost_atoms_μB": {"Mn": 4.0}, "their_moment_within_spheres_in_the_crystal_μB": {"Mn": 4.24}}, "structure": {"cell": {"a": 7.816, "b": 15.512, "c": 3.447, "beta": 100.25}, "sites": [["La", "2a", -0.0022, 0, -0.0017], ["Mn", "4b", 0.1557, 0.3845, 0.3476], ["Mn", "4b", 0.2968, 0.1783, 0.6775], ["B", "2a", 0.3994, 0, 0.7248], ["B", "4b", 0.4762, 0.3011, 0.1058], ["O", "2a", 0.2223, 0, 0.6032], ["O", "2a", 0.799, 0, 0.4152], ["O", "4b", 0.129, 0.1532, 0.1115], ["O", "4b", 0.3212, 0.3353, 0.9133], ["O", "4b", 0.478, 0.2235, 0.2974], ["O", "4b", 0.4852, 0.0776, 0.7835]], "relaxed_in": "r²SCAN+U (U = 1.7 eV on Mn)", "starting_structure": "a calculated one from the Open Quantum Materials Database", "slab": {"atoms": 54, "thickness_A": 23.3, "surface_cell": {"a": 3.45, "b": 7.82, "gamma": 100.3}}}, "ground_state": {"method": "r²SCAN+U", "program": "dft", "energy_above_hull_meV_per_atom": 40, "magnetic_order": "antiferromagnetic"}, "notes_on_the_results": {"notes": ["The surface stress isn't converged with thickness: a thinner slab gives -2.2 N/m."]}, "run_times": {"this_property": ["The learned potential PET-OMat, first guess at the structure, which DFT may not use (18 atoms): 12 s on 4 vCPUs (Intel Xeon).", "The learned potential PET-OMat, screening and relaxations of candidate slabs, 6 runs: from 8 s (at most 96 atoms) to 10 min (at most 96 atoms, 12 faces) on 16 vCPUs, summing to 21 min.", "r²SCAN+U single point, 26 runs (spin-polarised): from 8 s (18 atoms, 72 k-points) to 22 min (108 atoms, 49 k-points, cell with vacuum) on 16 vCPUs, summing to 2.5 h.", "r²SCAN+U single point, 2 runs (180 atoms, 28 k-points, spin-polarised, cell with vacuum): 12 to 14 min each on 32 vCPUs (AMD EPYC).", "r²SCAN+U relaxation in a fixed cell, 6 runs (spin-polarised, cell with vacuum): from 45 s (36 atoms, 15 k-points, 7 steps) to 23 min (108 atoms, 25 k-points, 10 steps) on 16 vCPUs, summing to 31 min.", "r²SCAN+U single point with band energies, 2 runs (spin-polarised): 8 s (18 atoms, 45 k-points, bands at 1 k-point) and 3.4 min (54 atoms, 18 k-points, bands at 38 k-points, cell with vacuum) on 16 vCPUs.", "HSE06 single point with band energies (18 atoms, 45 k-points, bands at 2 k-points, spin-polarised): 90 s on 16 vCPUs (Intel Xeon).", "HSE06 single point, 2 runs (spin-polarised, cell with vacuum): 2.2 min (36 atoms, 8 k-points) and 8.8 min (72 atoms, 9 k-points) on 16 vCPUs (Intel Xeon).", "Together these used 71 vCPU-hours.", "These runs were for 8 cuts of its faces together."]}}